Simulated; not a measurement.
{"what": "The passage of one Ga atom through monolayer 1H-MoS₂ with two neighbouring empty S columns.", "series": ["Metals through monolayer 1H-MoS₂ with two neighbouring empty S columns (the metal changes)", "Ga through openings in monolayer 1H-MoS₂ (the opening changes)"], "method": "Plane-wave PAW DFT in our DFT code, with a smooth cutoff about 450 eV, Gaussian smearing of 0.01 eV, a dipole correction and a search for lower electronic states at each minimum and top. Structures, and every value that names no other method, are from r²SCAN+rVV10 on Γ alone, at its own lattice constant. The values of HSE06+rVV10, rev-vdW-DF2, RPBE are single points at those structures, and not their own minima or saddles. HSE06's rVV10 has our DFT code's own fitted damping. RPBE has no dispersion. Each value under energies includes the change that r²SCAN+rVV10 gave on a Γ-centred 3×3 k-mesh. The periodic cell is neutral, with one guest, and the sheet free-standing, with no substrate, metal film or field. Energies are static, with no zero-point or thermal terms, and with collinear spin and no spin–orbit coupling.", "search": "The learned potential PET-MAD-S 1.6 proposed the structures: it dropped the atom on up to ten spots of each face (or of one, where they're alike) and put it at 16 random places in the sheet, all within 3.0 Å of the defect's middle, and relaxed 14 ways through, of which 2 had their minima relaxed in DFT. The minima and tops given here were then relaxed in r²SCAN+rVV10, with every atom free and the cell fixed, the tops by a climbing elastic band. The atom was also dropped into the widest channel, and straight over the potential's best landing, in r²SCAN+rVV10 itself. The path is the lowest over all those hops, which may be joined through copies by symmetry. Hops that looked far lower than the highest weren't climbed. No path was tried on which the atom stays behind in place of one of the sheet's, so a lower route may exist. The landings and the path were chosen on the coarser k-mesh. In choosing the deepest minimum, two more within 0.15 eV of the lowest were also compared on the finer one.", "lab_check": "The barriers are unchecked, as we found no measured one for a metal's passage through a known opening. Against related measurements, mostly on supported sheets or bulk crystals, r²SCAN+rVV10 missed two of our marks. Taking a top under the free atom's energy plus 0.3 eV as passable, it gave 4 of 5 reported outcomes (3 of them inferred with DFT's help), but not the only one that was blocked, Au at bilayer silica. For K on graphene it gave a binding 46% (0.46 eV) stronger, and a height just over 7% lower, than those on graphite, against marks of 25% and 7%. It met our marks on 6 bond lengths in graphene's holes (1.2% off on average; 4 are EXAFS fits of N-doped carbon powders) and on adatoms' sites and magnetism (5 of 6 right, but not Co's site).", "known_errors": "The search can miss a lower path or minimum. A second one, with other random starts and twice the effort, moved 5 of 58 random cases' barriers by over 0.1 eV: one down by 0.4 eV (53%), and four up by 8 to 14%. Another learned potential led DFT to a barrier over 0.1 eV lower in 2 of 27 (by 4 to 5%), and to such a deeper minimum in 1 of 28 (by 7% of its binding). Cells about twice as large moved 10 barriers by 0.05 eV on average (1.5% of their mean, but 45% of the smallest), and their binding energies by up to 7%, though the cases that depend most on the k-mesh weren't among them. In 4 cases VASP, on the same structures, differed by up to 0.02 eV in the barrier (at most 8%) and up to 0.13 eV in the binding energy (29% of that one).", "definitions": "A minimum counts if the guest has pulled none of the sheet's atoms from its place and lies within 3.8 Å of the defect's axis, or else only where no other was found. A landing is the lowest such one that an atom dropped from that side relaxed into, which can lie within the sheet, or at which the proposed paths stopped at over 2.1 Å from the middle on that side, if the way from there has the same top. A barrier is the path's top over that landing, so it leaves out the energy to get away again afterwards. The binding energy is the free atom's and the empty sheet's, less that of the deepest minimum that counts, which needn't lie on the path. A height is over the sheet's middle plane, as that lies about the atom. The solid metal is α-Ga.", "empty_sheet": {"cell": "Mo27S50", "unstrained_lattice_constant_A": 3.172, "faces_are_alike": true, "widest_straight_channel_radius_to_the_nuclei_A": 1.66, "cell_moment_muB": {"r²SCAN+rVV10": 0.0, "HSE06+rVV10": 0.0, "rev-vdW-DF2": 0.0, "RPBE": 0.0}, "highest_filled_and_lowest_empty_level_from_the_upper_vacuum_eV": {"r²SCAN+rVV10": [-6.01, -5.29], "HSE06+rVV10": [-6.29, -5.13]}, "about": "This is the lowest form that was found from starts near the plain cut. One whose atoms have hopped to other sites could be lower.", "largest_move_as_the_opening_relaxed_A": 0.32}, "free_atom_moment_muB": {"r²SCAN+rVV10": 1.0, "HSE06+rVV10": 1.0, "rev-vdW-DF2": 1.0, "RPBE": 1.0}, "outcome": "In r²SCAN+rVV10 the opening holds the atom 1.4 eV more tightly than the perfect sheet does, so getting away costs more than passing.", "energies": {"barrier_from_above_eV": {"r²SCAN+rVV10": 1.17, "HSE06+rVV10": 0.94, "rev-vdW-DF2": 1.56, "RPBE": 1.76}, "binding_energy_eV": {"r²SCAN+rVV10": 2.79, "HSE06+rVV10": 3.07, "rev-vdW-DF2": 2.65, "RPBE": 2.1}, "top_over_the_free_atom_eV": {"r²SCAN+rVV10": -1.62, "HSE06+rVV10": -2.13, "rev-vdW-DF2": -1.09, "RPBE": -0.34}, "deepest_minimum_over_the_solid_metal_eV": {"r²SCAN+rVV10": 0.24}, "top_over_the_solid_metal_eV": {"r²SCAN+rVV10": 1.41}, "deepest_minimum_over_an_adatom_on_the_perfect_sheet_eV": {"r²SCAN+rVV10": -1.37, "HSE06+rVV10": -1.56, "rev-vdW-DF2": -1.34, "RPBE": -1.34}, "top_over_an_adatom_on_the_perfect_sheet_eV": {"r²SCAN+rVV10": -0.2, "HSE06+rVV10": -0.62, "rev-vdW-DF2": 0.22, "RPBE": 0.42}}, "agreement": {"barrier_from_above": "The 4 functionals span 0.82 eV (70% of r²SCAN+rVV10's value), and agree on the sign.", "binding_energy": "The 4 functionals span 0.97 eV (35% of r²SCAN+rVV10's value), and agree on the sign.", "top_over_the_free_atom": "The 4 functionals span 1.79 eV (110% of r²SCAN+rVV10's value), and agree on the sign."}, "rates": {"about": "log₁₀ of the passages a second of an atom at the upper landing, by Arrhenius's law with an assumed, and not calculated, attempt frequency of 10¹³ per second. It leaves out getting away on the far side, and the atom's leaving by easier ways.", "at_100_C": {"r²SCAN+rVV10": -2.8, "HSE06+rVV10": 0.3, "rev-vdW-DF2": -8.1, "RPBE": -10.8, "spread_in_decades": 11.1}, "at_400_C": {"r²SCAN+rVV10": 4.2, "HSE06+rVV10": 6.0, "rev-vdW-DF2": 1.3, "RPBE": -0.2, "spread_in_decades": 6.1}}, "landing_from_above": {"height_A": 2.8, "nearest_neighbours_A": {"S": [2.83, 2.89], "Mo": [3.03]}, "guest_hirshfeld_moment_muB": 0.01, "guest_bader_charge_e": 0.47, "largest_move_of_a_sheet_atom_A": 0.13, "cell_moment_muB": {"r²SCAN+rVV10": 1.0, "HSE06+rVV10": 1.0, "rev-vdW-DF2": 1.0, "RPBE": 1.0}, "highest_filled_and_lowest_empty_level_from_the_upper_vacuum_eV": {"r²SCAN+rVV10": [-5.58, -4.97], "HSE06+rVV10": [-5.94, -4.76]}}, "top_of_the_path": {"height_A": 0.0, "nearest_neighbours_A": {"Mo": [2.32, 2.46, 2.57]}, "guest_hirshfeld_moment_muB": 0.09, "guest_bader_charge_e": 0.4, "sheet_bonds_opened": ["Mo–S from 2.53 to 4.56 Å", "Mo–S from 2.53 to 4.56 Å"], "sheet_bonds_made": ["Mo–S from 3.59 to 2.40 Å", "Mo–S from 3.59 to 2.40 Å"], "largest_move_of_a_sheet_atom_A": 1.62, "cell_moment_muB": {"r²SCAN+rVV10": 1.0, "HSE06+rVV10": 1.0, "rev-vdW-DF2": 1.0, "RPBE": 1.0}, "highest_filled_and_lowest_empty_level_from_the_upper_vacuum_eV": {"r²SCAN+rVV10": [-5.7, -5.27], "HSE06+rVV10": [-6.0, -5.15]}, "energy_of_bending_the_sheet_alone_eV": 1.58}, "path": {"about": "From above to below, in r²SCAN+rVV10, without the finer mesh. Energies count from the landing from above, and the images' include the smearing's entropy.", "steps": [{"minimum_eV": 0.0, "height_A": 2.8, "nearest_neighbours_A": {"S": [2.83, 2.89], "Mo": [3.03]}}, {"hop": "climbed", "top_eV": 0.31, "images_height_A": [2.8, 2.72, 2.22, 1.92, 1.49], "images_eV": [0.0, 0.03, 0.31, 0.22, 0.16], "images_cell_moment_muB": [1.0, 1.0, 1.0, 1.0, 1.0]}, {"minimum_eV": 0.16, "height_A": 1.49, "nearest_neighbours_A": {"Mo": [2.47, 2.52, 2.56]}}, {"hop": "climbed", "top_eV": 0.47, "images_height_A": [1.49, 1.55, 1.58, 1.59, 1.57, 1.51, 1.47, 1.43], "images_eV": [0.16, 0.32, 0.47, 0.42, 0.41, 0.36, 0.21, 0.14], "images_cell_moment_muB": [1.0, 1.0, 1.0, 1.0, 1.0, 1.0, 1.0, 1.0]}, {"minimum_eV": 0.14, "height_A": 1.43, "nearest_neighbours_A": {"Mo": [2.51, 2.55, 2.56]}}, {"hop": "climbed", "top_eV": 1.03, "images_height_A": [1.43, 1.94, 2.7, 2.79, 3.08, 3.42, 2.89, 1.63, 1.52], "images_eV": [0.14, 0.17, 0.33, 0.48, 0.7, 1.03, 0.66, 0.41, 0.4], "images_cell_moment_muB": [1.0, 1.0, 1.0, 1.0, 1.0, 1.0, 1.0, 1.0, 1.0]}, {"minimum_eV": 0.4, "height_A": 1.52, "nearest_neighbours_A": {"S": [2.24], "Mo": [2.46, 2.77, 2.88]}}, {"hop": "climbed", "top_eV": 1.18, "images_height_A": [1.52, 1.21, 0.69, 0.0, -0.59, -1.15, -1.52], "images_eV": [0.4, 0.47, 0.79, 1.18, 0.87, 0.49, 0.4], "images_cell_moment_muB": [1.0, 1.0, 1.0, 1.0, 1.0, 1.0, 1.0]}, {"minimum_eV": 0.4, "height_A": -1.52, "nearest_neighbours_A": {"S": [2.24], "Mo": [2.46, 2.77, 2.88]}}, {"hop": "climbed", "top_eV": 1.03, "images_height_A": [-1.52, -2.37, -2.96, -3.04, -3.08, -3.42, -3.06, -2.81, -2.86], "images_eV": [0.4, 0.47, 0.78, 0.94, 0.94, 1.03, 0.68, 0.53, 0.42], "images_cell_moment_muB": [1.0, 1.0, 1.0, 1.0, 1.0, 1.0, 1.0, 1.0, 1.0]}, {"minimum_eV": 0.42, "height_A": -2.86, "nearest_neighbours_A": {"S": [2.72], "Mo": [3.1, 3.17]}}, {"hop": "climbed", "top_eV": 0.54, "images_height_A": [-2.86, -2.72, -2.71, -2.23, -2.03, -2.01, -1.49], "images_eV": [0.42, 0.54, 0.34, 0.23, 0.25, 0.2, 0.16], "images_cell_moment_muB": [1.0, 1.0, 1.0, 1.0, 1.0, 1.0, 1.0]}, {"minimum_eV": 0.16, "height_A": -1.49, "nearest_neighbours_A": {"Mo": [2.47, 2.52, 2.56]}}, {"hop": "a copy of another by symmetry", "top_eV": 0.31, "images_height_A": [-1.49, -1.92, -2.22, -2.72, -2.8], "images_eV": [0.16, 0.22, 0.31, 0.03, 0.0], "images_cell_moment_muB": [1.0, 1.0, 1.0, 1.0, 1.0]}, {"minimum_eV": 0.0, "height_A": -2.8, "nearest_neighbours_A": {"S": [2.83, 2.89], "Mo": [3.03]}}], "crosses_this_far_from_the_axis_A": 2.8, "higher_paths_tops_eV": [1.34]}, "structures": {"about": "Cartesian positions in Å, from r²SCAN+rVV10, of the guest and of 24 of the sheet's atoms about its way.", "cell": [[14.276, 8.242, 0.0], [-14.276, 8.242, 0.0], [0.0, 0.0, 17.0]], "empty": ["Mo 3.91 -3.18 0.00", "Mo 2.15 -0.56 0.00", "S 3.81 -1.35 1.55", "S 3.81 -1.35 -1.55", "Mo 5.48 -0.45 0.00", "Mo -0.66 -0.38 0.00", "Mo -2.22 2.19 0.00", "S -2.34 4.01 1.55", "S -2.34 4.01 -1.55", "Mo 0.59 2.14 0.00", "S 2.14 1.23 1.56", "S 2.14 1.23 -1.56", "Mo -0.80 4.97 0.00", "S 0.73 3.98 1.55", "S 0.73 3.98 -1.55", "Mo 3.86 2.23 0.00", "S 5.49 1.37 1.55", "S 5.49 1.37 -1.55", "Mo 2.35 4.97 0.00", "S 3.93 4.07 1.54", "S 3.93 4.07 -1.55", "Mo 0.79 -3.02 0.00", "S -2.11 -1.22 1.58", "S -2.11 -1.22 -1.58"], "landing_from_above": ["Ga -0.43 1.77 2.79", "Mo 3.91 -3.17 0.00", "Mo 2.16 -0.53 0.00", "S 3.81 -1.35 1.54", "S 3.82 -1.34 -1.54", "Mo 5.48 -0.45 0.00", "Mo -0.67 -0.51 -0.03", "Mo -2.18 2.18 0.00", "S -2.32 4.01 1.55", "S -2.33 4.01 -1.54", "Mo 0.61 2.19 -0.02", "S 2.14 1.25 1.57", "S 2.16 1.24 -1.56", "Mo -0.79 5.00 0.00", "S 0.75 4.02 1.54", "S 0.75 4.02 -1.55", "Mo 3.87 2.24 0.01", "S 5.49 1.37 1.55", "S 5.48 1.37 -1.54", "Mo 2.36 4.99 0.00", "S 3.94 4.08 1.55", "S 3.94 4.07 -1.54", "Mo 0.76 -3.01 -0.01", "S -2.14 -1.27 1.57", "S -2.16 -1.28 -1.60"], "top_of_the_path": ["Ga 2.31 1.63 0.00", "Mo 3.93 -3.18 0.00", "Mo 2.04 -0.92 0.00", "S 3.79 -1.31 1.56", "S 3.79 -1.31 -1.56", "Mo 5.48 -0.37 0.00", "Mo -0.50 -0.82 0.00", "Mo -2.36 2.52 0.00", "S -2.40 4.23 1.60", "S -2.40 4.23 -1.60", "Mo -0.07 2.25 0.00", "S 0.70 0.49 1.61", "S 0.70 0.49 -1.61", "Mo -0.81 5.08 0.00", "S 0.69 3.94 1.54", "S 0.69 3.94 -1.54", "Mo 4.43 2.56 0.00", "S 5.71 1.41 1.61", "S 5.71 1.41 -1.61", "Mo 2.44 4.92 0.00", "S 4.08 4.24 1.62", "S 4.08 4.24 -1.62", "Mo 0.84 -3.24 0.00", "S -2.19 -1.34 1.58", "S -2.19 -1.34 -1.58"]}, "run_times": ["relaxation with r²SCAN+rVV10 in our DFT code (3 atoms): 6 s on 8 vCPUs (AMD EPYC).", "starting structures, relaxed by the learned potential PET-MAD-S 1.6 (77 atoms): 58 s on 4 vCPUs (AMD EPYC).", "r²SCAN+rVV10 relaxations in our DFT code, with searches for lower electronic states, 29 runs (77 to 78 atoms): 103 to 651 s each on 16 vCPUs (AMD EPYC, AMD EPYC 9755, Intel Xeon).", "a search for resting places and paths, by the learned potential PET-MAD-S 1.6 (78 atoms): 1,554 s on 8 vCPUs (AMD EPYC).", "r²SCAN+rVV10 climbing elastic band in our DFT code, with a search for lower electronic states at its top, 7 runs (78 atoms): 1,078 to 5,266 s each on 16 vCPUs (AMD EPYC, Intel Xeon).", "single points in our DFT code, with searches for lower electronic states, by r²SCAN+rVV10, rev-vdW-DF2, RPBE, 6 runs (1 to 78 atoms): 396 to 2,321 s each on 16 vCPUs (AMD EPYC, Intel Xeon, Intel Xeon 6975P-C).", "HSE06+rVV10 single point in our DFT code, started from r²SCAN+rVV10's, with searches for lower electronic states, 2 runs (78 atoms): 36 to 39 s each on one H100.", "single points in our DFT code, with searches for lower electronic states, by r²SCAN+rVV10 (77 atoms): 107 s on 16 vCPUs (AMD EPYC).", "HSE06+rVV10 single point in our DFT code, started from r²SCAN+rVV10's, with searches for lower electronic states, 2 runs (1 to 77 atoms): 32 to 68 s each on one H200.", "r²SCAN+rVV10 relaxation of the solid metal in our DFT code (4 atoms): 25 s on 8 vCPUs (AMD EPYC)."]}